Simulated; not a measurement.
{"formula": "ZnPSeS2", "space_group": "C2/m", "property": "effective masses", "method": {"name": "r²SCAN+rVV10 without spin–orbit coupling or phonons, as the bare bands' conductivity masses, averaged over each edge's carriers at 300 K", "program": "The DFT code and BoltzTraP2 26.3.1", "known_error": "In our tests against HSE06 with spin–orbit coupling, r²SCAN's mean masses were 8% off for the electrons of 12 semiconductors and 13% off for the holes of nine, which were mostly too light."}, "notes": ["The layers lie in the ab plane.", "A carrier's mass is the harmonic mean over directions.", "The distance to the next band is the least at one k-point, among the states within 0.1 eV of the edge.", "Coordinates of k are in the reciprocal axes of the conventional cell.", "The remaining notes are on the crystal's structure and ground state.", "The gap in r²SCAN+rVV10 is typically 20 to 30% too narrow, by our tests."], "structure": {"cell": {"a": 6.109, "b": 10.396, "c": 6.917, "beta": 106.89}, "sites": [["Zn", "4g", 0, 0.1693, 0], ["P", "4i", 0.4376, 0, 0.8336], ["Se", "4i", 0.2464, 0, 0.2564], ["S", "8j", 0.2442, 0.3345, 0.2394]], "relaxed_in": "r²SCAN+rVV10", "starting_structure": "a calculated one, made by putting other elements into a structure from the Materials Project or the Crystallography Open Database and relaxing it with the learned potential PET-OMat"}, "values": {"electron_mass_mₑ": 0.29, "electron_masses_by_direction_mₑ": {"at 4° from a": 0.22, "along b": 0.23, "at 4° from the normal to the ab plane": 0.62}, "electron_mass_within_layers_mₑ": 0.23, "electron_density_of_states_mass_mₑ": 0.3, "effective_density_of_conduction_states_at_300_K_per_cm3": 4.2e+18, "conduction_bottom_at": "Γ", "distance_to_the_next_conduction_band_eV": 1.03, "hole_mass_mₑ": 0.72, "hole_masses_by_direction_mₑ": {"along a": 0.48, "along b": 0.51, "normal to the ab plane": 8.3}, "hole_mass_within_layers_mₑ": 0.5, "hole_density_of_states_mass_mₑ": 1.7, "effective_density_of_valence_states_at_300_K_per_cm3": 5.8e+19, "valence_top_at": "near k = (0.64, 0, −0.6)", "distance_to_the_next_valence_band_eV": 0.28}, "ground_state": {"method": "r²SCAN+rVV10", "program": "dft", "energy_above_hull_meV_per_atom": 5, "magnetic_order": "none"}, "run_times": {"this_property": ["r²SCAN+rVV10 single point with band energies, 5 runs (10 atoms, 48 k-points): from 8 s (bands at 77 k-points) to 13 s (bands at 280 k-points) on 16 vCPUs (AMD EPYC), summing to 52 s.", "r²SCAN+rVV10 single point with band energies (10 atoms, 48 k-points, bands at 1 k-point): 8 s on 4 vCPUs (AMD EPYC).", "BoltzTraP2, band interpolation and Boltzmann transport (10 atoms, 4 bands, 575 irreducible k-points): 7 s on 4 vCPUs (AMD EPYC).", "Together these used 15 vCPU-minutes."]}}